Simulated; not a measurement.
{"step": "CH3C(O)2CHC(CH3)O* + O* → CH3C(O)2CHC(CH2)O* + OH*", "face": "Mo(111)", "about": "Part of a network of reactions for the thermal atomic layer deposition of Mo on itself. The slab was cut from the crystal at rev-vdW-DF2's lattice (a = 3.149 Å), and is 9.7 Å thick, with its lowest 50% of atoms held. In rev-vdW-DF2 its surface energy is 8% above that of the lowest face that was tried, (110). In rev-vdW-DF2's tests of this slab with Cl, CO and an adatom, a finer k-mesh than the energies' moved an energy of adsorption by up to 0.03 eV (1.5%), a wider cell (where the site was the same) by 0.010 eV (0.6%), and more held layers by 0.06 eV (3.7%), where the percentages are of those energies' mean size.", "method": "Plane-wave PAW DFT in our DFT code. rev-vdW-DF2 made the structures and vibrations, from starts that learned potentials proposed, and r²SCAN+rVV10, optB88-vdW and RPBE are single points on those structures. optB88-vdW is close kin to rev-vdW-DF2, so their agreement shows little, and RPBE has no dispersion, so it binds large fragments too weakly. A star marks what is adsorbed. Each fragment is alone in its cell on a clean face, where a film that grows is crowded and rough. Energies are electronic, with no zero-point energy unless they say so. The slab is Mo84, with its lowest 42 atoms held, in a cell of 1.20 nm² by 27.5 Å, with a dipole correction. Its k-mesh is 2×2 shifted for structures and 3×3 shifted for energies, which are extrapolated from a Gaussian smearing of 0.2 eV. Each energy had a search for lower electronic states. rev-vdW-DF2's also tested for a magnet, and the other methods have spin only where it found one. Wavenumbers are with the slab held still, so by the reduced mass the stretch of a bond to one of its atoms is too low, by up to about half where that atom is much the lighter. Reactants and products are each at their lowest found, and apart, from runs that aren't among those timed here. Atoms count as bonded within 1.22 times the sum of their covalent radii plus 0.1 Å, and hollows of different stacking aren't told apart.", "search": "The learned potential PET-MAD began 18 scans and 40 guesses with the bonds half made, and refined the lowest, which it also tried at 24 other places. Another learned potential climbed from 32 copies of the lowest tops. DFT tried 3 of the lowest paths, and a lower one may exist. Moves between sites and conformers are taken to be faster than the step. One calculator jumped between all these structures, which is the likely cause of any warning on its trajectory's energy.", "known_errors": ["Against 15 barriers of small molecules on Ru, Rh, Ir and NiAl, derived from measurements (three are those of functionals that match molecular beams, one of them RPBE), the mean absolute error was 0.41 eV (46% of the mean size) in rev-vdW-DF2, 0.50 (55%) in r²SCAN+rVV10, 0.35 (39%) in optB88-vdW and 0.16 (18%) in RPBE. On average rev-vdW-DF2 put the 7 from the gas 0.56 eV (77%) too low, the 5 splittings on the surface 0.29 eV (31%) too low and the 3 recombinations 0.28 eV (22%) too high. In rev-vdW-DF2, 29 differences between them of over 0.2 eV (0.87 on average) were 58% off, and 86% had the right sign. So rev-vdW-DF2 missed our pass mark (0.2 eV and 25%, with differences under 50% off and 85% right in sign). RPBE met it. Trends between faces are barely tested. No measured case had a halogen, a precursor or a large ligand, or was on Mo or a silicide.", "A random 162 steps were searched again on PET-MAD alone, about three times as hard and from another seed. In rev-vdW-DF2 its top was over 0.1 eV lower (about 14% of a typical barrier) in 24, and that much higher in 11. Only 10 of the lower ones were converged saddles that lead to the products, and those were at most 0.5 eV lower.", "As a test of the program alone, VASP made r²SCAN+rVV10 single points on the same structures for 1099 steps of smaller fragments without spin. Its barriers differed from our DFT code's by a mean 0.004 eV (0.6% of their mean size), and by at most 0.03."], "outcome": "The top is a saddle that was converged on DFT's forces, with a negative curvature along its mode. DFT relaxations from its two sides gave the structures before and after it. Those could stop at 0.05 eV/Å, so either may be a shelf and no true minimum.", "top_above_the_reactants_eV": {"rev-vdW-DF2": 0.57, "r²SCAN+rVV10": 0.59, "optB88-vdW": 0.6, "RPBE": 0.47, "range": "0.13 eV, 23% of their mean size (0.03 eV without RPBE)"}, "reaction_energy_eV": {"rev-vdW-DF2": 0.27, "r²SCAN+rVV10": 0.23, "optB88-vdW": 0.24, "RPBE": 0.07, "range": "0.20 eV, 99% of their mean size (0.04 eV without RPBE)", "signs": "agree"}, "rates": {"about": "By transition-state theory, at kT/h over the highest in free energy of the top and the two sides, with no tunnelling, diffusion or count of equivalent paths. Where two fragments meet, a constant is per site, and is to be multiplied by both coverages. The adsorbate's atoms vibrate harmonically on a rigid slab, with imaginary modes and those under 50 cm⁻¹ raised to that, which understates the entropy of what is loosely bound.", "°C": [200, 300, 400], "forward": {"rev-vdW-DF2_zero_point_change_to_the_top_eV": -0.12, "rev-vdW-DF2_prefactor_over_the_top_at_300_°C_per_s": "2.9e+12", "log10_rate_constant_per_s": {"rev-vdW-DF2": [7.7, 8.5, 9.2], "r²SCAN+rVV10": [7.5, 8.4, 9.0], "optB88-vdW": [7.3, 8.3, 8.9], "RPBE": [8.8, 9.4, 9.9], "range": [1.5, 1.1, 1.0], "range_without_RPBE": [0.4, 0.2, 0.3]}}, "backward": {"rev-vdW-DF2_zero_point_change_to_the_top_eV": -0.13, "rev-vdW-DF2_prefactor_over_the_top_at_300_°C_per_s": "2.8e+12", "log10_rate_constant_per_s": {"rev-vdW-DF2": [10.6, 10.9, 11.2], "r²SCAN+rVV10": [10.0, 10.4, 10.8], "optB88-vdW": [10.0, 10.5, 10.8], "RPBE": [9.6, 10.1, 10.5], "range": [1.0, 0.8, 0.7], "range_without_RPBE": [0.6, 0.5, 0.4]}}}, "in_rev-vdW-DF2": {"apart": {"CH3C(O)2CHC(CH3)O*": "C to 1 Mo (×2); H to 1 Mo; C to 2 Mo; O to 2 Mo (×2); O to 1 Mo", "O*": "O to 4 Mo", "CH3C(O)2CHC(CH2)O*": "C to 1 Mo (×3); O to 2 Mo (×2); O to 1 Mo", "OH*": "O to 2 Mo"}, "along_the_path": {"before": {"eV_against_the_top_on_the_structures_mesh": -0.57, "parting_C1–H2_Å": 1.14, "forming_H2–O16_Å": 2.23, "bonded": "C to 1 Mo (×2); C to 2 Mo; O to 2 Mo (×3); O to 1 Mo"}, "top": {"eV_against_the_top_on_the_structures_mesh": 0.0, "parting_C1–H2_Å": 1.43, "forming_H2–O16_Å": 1.3, "bonded": "C to 1 Mo (×3); O to 2 Mo (×3); O to 1 Mo"}, "after": {"eV_against_the_top_on_the_structures_mesh": -0.49, "parting_C1–H2_Å": 2.26, "forming_H2–O16_Å": 0.98, "bonded": "C to 1 Mo (×3); O to 2 Mo (×3); O to 1 Mo"}}, "at_the_top": {"bonds_to_the_slab_Å": {"C1–Mo(s)": [2.42], "C5–Mo(s)": [2.34], "O6–Mo(s)": [2.15, 2.27], "C7–Mo(s)": [2.46], "O14–Mo(s)": [2.07, 2.14], "O15–Mo(s)": [1.93], "O16–Mo(s)": [2.0, 2.06]}, "own_bonds_Å": {"C1–C5": 1.48, "C5–O6": 1.37, "C5–C7": 1.4, "C7–C9": 1.54, "C9–C10": 1.53, "C9–O14": 1.45, "C9–O15": 1.4}, "bader_charge_e": -2.89, "bader_charges_e": {"C1": -0.28, "C5": 0.41, "O6": -1.12, "C7": -0.16, "C9": 0.97, "C10": 0.04, "O14": -1.09, "O15": -1.07, "O16": -1.09}, "work_function_eV": {"clean": 4.27, "with_it": 4.12}, "d_band_centre_of_the_bonded_atoms_when_clean_eV": -0.14, "largest_move_of_a_slab_atom_Å": 0.2, "wavenumbers_cm-1": "1461i 113 157 167 183 192 241 246 272 307 322 346 359 370 390 454 529 534 556 578 593 610 672 749 759 849 880 896 923 995 1043 1081 1127 1146 1199 1273 1307 1343 1385 1425 1428 1448 2932 2952 3002 3009 3034 3034", "structure_Å": "C1 0.00 0.00 2.12; H2 -0.08 1.26 1.43; H3 0.44 0.40 3.04; H4 -1.10 -0.03 2.18; C5 0.55 -1.34 1.80; O6 -0.30 -2.32 1.35; C7 1.93 -1.55 1.92; H8 2.47 -0.78 2.49; C9 2.62 -2.91 2.11; C10 2.43 -3.38 3.55; H11 1.36 -3.55 3.75; H12 2.82 -2.63 4.25; H13 2.97 -4.32 3.69; O14 2.14 -3.98 1.27; O15 3.99 -2.76 1.86; O16 -0.44 2.49 1.21; Mo(s) 1.40 0.08 0.15; Mo(s) -0.37 -1.75 -0.73; Mo(s) 0.44 -4.07 0.10; Mo(s) 2.98 -4.65 -0.59; Mo(s) 4.79 -2.69 0.10; Mo(s) 0.50 2.63 -0.62; Mo(s) -2.00 3.05 0.10"}}, "run_times": ["a search for a fragment's poses with the learned potential PET-MAD (99 atoms): 651 s on 16 vCPUs (Intel Xeon).", "a search for a step's saddles with the learned potential PET-MAD (100 atoms): 1,116 s on 16 vCPUs (Intel Xeon).", "rev-vdW-DF2 search for a saddle and its ends in our DFT code, with the learned potential PET-MAD choosing the steps, 2 runs (100 atoms): 427 to 2,589 s each on 16 vCPUs (AMD EPYC, Intel Xeon).", "rev-vdW-DF2 relaxation of a slab in our DFT code (84 atoms): 71 s on 16 vCPUs (Intel Xeon).", "rev-vdW-DF2 single point on a slab in our DFT code, with a search for lower electronic states, 3 runs (84 to 100 atoms): 73 to 783 s each on 16 vCPUs (AMD EPYC, Intel Xeon).", "r²SCAN+rVV10 single point on a slab in our DFT code, with a search for lower electronic states, 2 runs (84 to 100 atoms): 220 to 255 s each on 16 vCPUs (AMD EPYC).", "optB88-vdW single point on a slab in our DFT code, with a search for lower electronic states, 2 runs (84 to 100 atoms): 70 to 290 s each on 16 vCPUs (AMD EPYC, Intel Xeon).", "RPBE single point on a slab in our DFT code, with a search for lower electronic states, 2 runs (84 to 100 atoms): 80 to 160 s each on 16 vCPUs (AMD EPYC).", "searches for saddles and their ends with a learned potential, and not DFT (100 atoms): 26 s on one shared H100.", "rev-vdW-DF2 force constants of an adsorbate by finite differences in our DFT code, 3 runs (100 atoms): 1,402 to 2,181 s each on 16 vCPUs (Intel Xeon)."]}